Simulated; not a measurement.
{"molecule": "PdMe2(PMe3)", "what": "The cross section and rate for the ionisation of dimethyl(trimethylphosphine)palladium by electrons, with its polarisability, in the gas", "formula": "C5H15PPd", "ligands": {"Me": "methyl", "PMe3": "trimethylphosphine"}, "about": "Each species is calculated as one molecule in vacuum, in its lowest form found. Molecules are chosen to fill series, and some have never been made.", "series": ["The ions of MMe2(PMe3), in the gas"], "method": {"structure": "The lowest form found of the neutral, a singlet, from starts that the learned potential OrbMol-v2 proposed. It was relaxed in ωB97X-D3(BJ), in PySCF.", "cross_section": "The binary-encounter-Bethe (BEB) model of Kim and Rudd (Phys. Rev. A 50, 3954), a formula with no fitted constant, on the binding and kinetic energies of Hartree–Fock orbitals from PySCF 2.15.1. Those are in def2-TZVP. The level with the largest share (89%) of the orbital that ωB97X-D3(BJ)'s ion lacks is moved to ωB97M-V's vertical ionisation energy, as is any that lies above that, and the others keep Hartree–Fock's energies, which are often too deep. The rates depend strongly on those levels, so they're rougher than the peak. It's the total over all the ions that a collision gives, but leaves out excitation followed by autoionisation. Orbitals of like energies are listed together. Atoms beyond Ne have that basis uncontracted, and SBKJC core potentials, after Huo and Kim (Chem. Phys. Lett. 319, 576). Ionisation from those cores is left out.", "on_G₀W₀'s_levels": "The same sum, on ωB97X-D3(BJ)'s orbitals in that basis, with their binding energies from PySCF's G₀W₀ (density-fitted, by analytic continuation), and with no level moved. Each estimates a band of the photoelectron spectrum, without spin–orbit coupling, though beyond about 20 eV a real band often breaks up into satellites. Levels that DFT puts deeper than 40 eV only keep DFT's energies, and are marked so. A level's make-up is Löwdin's, in the free atoms' orbitals.", "dipole_and_polarisability": "ωB97M-V without its VV10 term, in PySCF, with all electrons in x2c-TZVPPall and diffuse functions. The polarisability is the electronic part alone, from the dipole in small static fields."}, "checks_against_measurements": ["On 1 measured peak cross section of a transition metal's compound, BEB on Hartree–Fock's levels is off by 0.30 Å² (2.0%), but that is too few to judge. BEB on G₀W₀'s levels is off by 9.7%.", "The rates, and the cross sections away from the peak, aren't checked.", "On 23 measured first photoelectron bands of transition metals' compounds (mostly closed shells), G₀W₀ is off by a mean of 0.25 eV (2.6%) and at most 0.7 eV, which passes the limit of 5% that was set beforehand. Their deeper levels aren't checked.", "On 16 measured polarisabilities (of hydrides, halides, three metallocenes and OsO4), ωB97M-V is off by a mean of 0.31 Å³ (3.6%), which passes the limit of 6% that was set beforehand, as do its trends. It had no case like this one, so this counts as unchecked."], "vertical_ionisation_energy_eV": {"ωB97M-V": 7.51, "PBE0-D3(BJ)": 7.42, "r²SCAN-D4": 7.37, "B2GP-PLYP-D3(BJ)": 7.62}, "Hartree–Fock_orbitals_[binding_eV,kinetic_eV,electrons]": [[8.1, 35.0, 2, "moved to the ionisation energy"], [9.3, 43.1, 2], [10.8, 73.4, 2], [11.2, 74.6, 4], [11.6, 59.2, 2], [12.7, 44.2, 2], [13.2, 29.5, 6], [13.6, 34.0, 2], [14.4, 30.5, 2], [14.8, 33.5, 2], [15.1, 27.5, 2], [15.7, 26.6, 4], [16.5, 24.3, 4], [17.0, 22.7, 2], [20.3, 22.3, 2], [23.2, 33.8, 2], [24.1, 33.0, 2], [26.0, 33.5, 4], [28.6, 24.8, 2], [68.1, 70.4, 6], [107.5, 44.8, 2], [305.2, 435.9, 10]], "BEB_cross_section_Å²": {"8 eV": 0.117, "10 eV": 0.713, "12 eV": 1.62, "15 eV": 3.88, "20 eV": 9.13, "30 eV": 16.7, "50 eV": 23.0, "70 eV": 24.2, "100 eV": 23.6, "200 eV": 18.8, "500 eV": 11.1, "1000 eV": 6.72}, "its_peak": {"eV": 74, "Å²": 24.3}, "BEB_rate_coefficient_for_Maxwellian_electrons_m³_per_s": {"kT = 2 eV": {"value": 9.7e-16, "with_the_methods'_highest_and_lowest_ionisation_energies": [9.3e-16, 1e-15]}, "kT = 3 eV": {"value": 6.2e-15, "with_the_methods'_highest_and_lowest_ionisation_energies": [6e-15, 6.4e-15]}, "kT = 5 eV": {"value": 3.5e-14, "with_the_methods'_highest_and_lowest_ionisation_energies": [3.5e-14, 3.6e-14]}, "kT = 10 eV": {"value": 1.7e-13, "with_the_methods'_highest_and_lowest_ionisation_energies": [1.7e-13, 1.7e-13]}}, "on_G₀W₀'s_levels": {"G₀W₀_levels_[binding_eV,kinetic_eV,electrons,make-up]": [[7.5, 44.6, 2, "54% C 2p, 31% Pd 4d"], [8.4, 44.9, 2, "31% Pd 4d, 30% P 3p"], [8.6, 77.7, 4, "90% Pd 4d"], [8.9, 74.7, 2, "82% Pd 4d"], [10.5, 53.6, 2, "50% Pd 4d, 40% C 2p"], [11.5, 39.5, 2, "31% C 2p, 30% Pd 4d"], [12.3, 30.9, 6, "57% C 2p, 22% H 1s"], [12.6, 30.0, 2, "53% C 2p, 32% H 1s"], [13.5, 28.9, 4, "55% C 2p, 34% H 1s"], [14.1, 28.0, 2, "58% C 2p, 39% H 1s"], [14.6, 26.8, 4, "59% C 2p, 35% H 1s"], [15.3, 24.3, 4, "58% C 2p, 30% H 1s"], [15.7, 22.8, 2, "56% C 2p, 29% H 1s"], [18.2, 23.2, 2, "38% C 2p, 28% P 3s"], [20.3, 34.9, 2, "52% C 2s, 41% H 1s"], [21.2, 33.9, 2, "52% C 2s, 41% H 1s"], [22.8, 34.4, 4, "52% C 2s, 36% H 1s"], [24.7, 24.4, 2, "41% C 2s, 23% H 1s"], [59.5, 70.8, 6, "99% Pd 4p", "DFT's"], [94.8, 45.4, 2, "97% Pd 4s", "DFT's"], [279.3, 435.5, 10, "99% C 1s", "DFT's"]], "BEB_cross_section_Å²": {"8 eV": 0.0937, "10 eV": 1.18, "12 eV": 2.67, "15 eV": 6.03, "20 eV": 12.4, "30 eV": 21.1, "50 eV": 27.6, "70 eV": 28.7, "100 eV": 27.6, "200 eV": 21.7, "500 eV": 12.7, "1000 eV": 7.66}, "its_peak": {"eV": 70, "Å²": 28.7}, "BEB_rate_coefficient_for_Maxwellian_electrons_m³_per_s": {"kT = 2 eV": 1.5e-15, "kT = 3 eV": 9.2e-15, "kT = 5 eV": 4.9e-14, "kT = 10 eV": 2.2e-13}, "agreement": "Its first level, at 7.53 eV, is within 1% of ωB97M-V's vertical ionisation energy without its spin–orbit shift. Its peak is 18% above that on Hartree–Fock's levels, and its rate at kT = 3 eV is 49% above theirs."}, "in_ωB97M-V": {"dipole_moment_D": 4.95, "mean_polarisability_Å³": 19.7}, "atoms_in_ωB97X-D3(BJ)_Å": "Pd 0.000 0.000 0.000; C 0.872 0.839 -1.607; H 1.381 1.785 -1.379; H 1.601 0.128 -2.029; H 0.071 1.027 -2.341; C 0.199 1.801 0.914; H -0.290 2.635 0.383; H 1.249 2.080 1.106; H -0.309 1.672 1.894; C 1.353 -2.952 -1.317; P -0.215 -2.060 -1.062; C -0.885 -1.968 -2.754; C -1.268 -3.342 -0.299; H 1.208 -3.886 -1.883; H 2.052 -2.302 -1.864; H 1.802 -3.184 -0.340; H -0.257 -1.290 -3.351; H -0.914 -2.957 -3.237; H -1.900 -1.547 -2.720; H -0.890 -3.575 0.708; H -1.286 -4.267 -0.898; H -2.294 -2.960 -0.199", "run_times": ["ωB97X-D3(BJ) relaxations of a neutral species, with its vibrations, and its single points in four functionals and with spin–orbit coupling, and its ions at that structure, its Hartree–Fock orbitals and its dipole in small fields, in PySCF (22 atoms): 1,312 s on 8 vCPUs (AMD EPYC).", "ωB97X-D3(BJ) single points of a neutral and its cation, with the neutral's Hartree–Fock orbitals and G0W0 levels, in PySCF (22 atoms): 198 s on 8 vCPUs (Intel Xeon)."]}